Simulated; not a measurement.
{"formula": "La2Si4CN6", "space_group": "Pnma", "property": "Seebeck coefficient against doping and temperature", "of": {"carriers": "electrons"}, "method": {"name": "Boltzmann equation at a constant relaxation time, on HSE06's bands with spin–orbit coupling, as our own script fitted them to its levels and r²SCAN's", "program": "The DFT code and BoltzTraP2 26.3.1", "known_error": "In our only tests with gaps over 1 eV in r²SCAN, on three oxides and TiCoSb, whose gaps reach 2.2 eV, it fell short of all 14 measured coefficients, typically by a third. Our checks add no k-points between the lines that a note describes, so a value can occasionally be off by several times what they show, above all where many bands cross near an edge, as in a supercell."}, "notes": ["Each mass is that of one parabolic band with as many electrons and the same conductivity or Seebeck coefficient.", "The values without an axis are for grains of all orientations side by side.", "While one sign of carrier conducts, the coefficient depends on how the relaxation time changes with energy, and not on its length. The second set of values has scattering in proportion to the density of states, which in doped crystals missed measurements by more, nearly always falling short, and sometimes had the wrong sign.", "The highest power factor is sought among the dopings of 10¹⁷ to 10²¹ per cm³ that give the coefficient the carriers' own sign, and leave the Fermi level within 0.5 eV of the gap.", "Doping only moves the Fermi level in the static crystal's bands, which is crude at 10²¹ per cm³. Phonon drag and polarons are left out, and whether the crystal can be so doped or so heated isn't calculated.", "The remaining notes are on the crystal's structure and ground state.", "The gap in r²SCAN is typically 20 to 30% too narrow, by our tests."], "structure": {"cell": {"a": 10.179, "b": 6.014, "c": 10.551}, "sites": [["La", "4c", 0.05, 0.25, 0.1047], ["La", "4c", 0.4089, 0.25, 0.0612], ["Si", "4c", 0.0172, 0.25, 0.7399], ["Si", "4c", 0.2972, 0.25, 0.5758], ["Si", "8d", 0.2275, 0.0037, 0.3305], ["C", "4c", 0.2047, 0.25, 0.7369], ["N", "4c", 0.2693, 0.25, 0.2545], ["N", "4c", 0.4648, 0.25, 0.6069], ["N", "8d", 0.0548, 0.5206, 0.3335], ["N", "8d", 0.2225, 0.51, 0.9871]], "relaxed_in": "r²SCAN", "starting_structure": "a calculated one from the Materials Project"}, "values": {"net_doping_per_cm3": [1e+18, 1e+19, 1e+20, 1e+21], "seebeck_coefficient_microvolt_per_K": {"300 K": [-543, -346, -163, -42], "600 K": [-634, -436, -244, -75], "900 K": [-681, -483, -287, -104]}, "seebeck_coefficient_with_scattering_by_density_of_states_microvolt_per_K": {"300 K": [-494, -298, -116, -40], "600 K": [-584, -387, -197, -65], "900 K": [-640, -442, -249, -85]}, "seebeck_coefficient_by_axis_microvolt_per_K": {"a": {"300 K": [-524, -327, -141, -6], "600 K": [-597, -399, -204, -28], "900 K": [-634, -436, -239, -51]}, "b": {"300 K": [-548, -351, -168, -47], "600 K": [-643, -445, -252, -82], "900 K": [-690, -492, -295, -109]}, "c": {"300 K": [-567, -370, -185, -46], "600 K": [-657, -459, -263, -81], "900 K": [-701, -502, -305, -119]}}, "conductivity_over_relaxation_time_1e18_per_ohm_m_s": {"300 K": [0.024, 0.24, 2.4, 19], "600 K": [0.022, 0.22, 2.2, 18], "900 K": [0.02, 0.2, 2.0, 17]}, "conductivity_over_relaxation_time_by_axis_1e18_per_ohm_m_s": {"a": {"300 K": [0.021, 0.21, 1.9, 7.6], "600 K": [0.015, 0.15, 1.4, 6.8], "900 K": [0.011, 0.11, 1.1, 6.0]}, "b": {"300 K": [0.045, 0.45, 4.5, 41], "600 K": [0.043, 0.43, 4.3, 40], "900 K": [0.042, 0.42, 4.1, 38]}, "c": {"300 K": [0.0074, 0.075, 0.79, 8.9], "600 K": [0.0082, 0.082, 0.83, 8.3], "900 K": [0.0083, 0.083, 0.83, 8.0]}}, "fermi_level_above_the_conduction_band_bottom_eV": {"300 K": [-0.1, -0.04, 0.04, 0.21], "600 K": [-0.26, -0.14, -0.01, 0.21], "900 K": [-0.43, -0.25, -0.07, 0.19]}, "conductivity_mass_in_electron_masses": {"300 K": [1.2, 1.2, 1.2, 1.5], "600 K": [1.3, 1.3, 1.3, 1.5], "900 K": [1.4, 1.4, 1.4, 1.6]}, "seebeck_mass_in_electron_masses": {"300 K": [1.5, 1.5, 1.5, 1.4], "600 K": [1.5, 1.5, 1.5, 1.3], "900 K": [1.4, 1.4, 1.4, 1.3]}, "highest_power_factor_over_relaxation_time_1e10_W_per_m_K2_s": {"300 K": 6.5, "600 K": 16, "900 K": 23}, "doping_at_that_power_factor_per_cm3": {"300 K": 2e+20, "600 K": 3e+20, "900 K": 4e+20}, "seebeck_coefficient_at_that_power_factor_microvolt_per_K": {"300 K": -124, "600 K": -155, "900 K": -168}, "gap_of_these_bands_eV": 3.38}, "ground_state": {"method": "r²SCAN", "program": "dft", "energy_above_hull_meV_per_atom": 0, "magnetic_order": "none"}, "notes_on_the_results": {"notes": ["The bands are r²SCAN's, corrected by a fit to HSE06's own levels at 36 k-points. Near the edges the fit misses a point that is left out of it by about 7 meV, on average.", "The bands have a gap of 3.38 eV, against a gap of 2.74 eV in r²SCAN with spin–orbit coupling. HSE06 places f bands only roughly, so these results would be unreliable if the narrow f bands of La lay near a band edge, which this calculation doesn't tell.", "Within 0.3 eV of their bottom, the conduction bands have minima at Γ (one valley).", "The sums count the calculated bands' states within 1.2 eV of the band edges, with BoltzTraP2's limit on the Fermi function's argument (fd._FD_XMAX) set to 60. For the second set, our script finds the mean squared velocity at each energy in bins of 0.005 meV, on up to eight randomly shifted k-meshes.", "BoltzTraP2 interpolated the bands from 306 k-points that symmetry leaves distinct, and misses further points near the edges by about 2 meV. The crystal's lattice planes lie up to 10.6 Å apart, so each k-point near a band edge was put on a line of 16 across the zone, at right angles to those planes. As a check, the sums were repeated with lines of half as many, and with a Fourier series that is smoother from one line to the next, each time with other random shifts. That changes the given tables of Seebeck coefficients and conductivities by 3% or less, with a coefficient's size taken as at least 86 μV/K and at most 500."]}, "run_times": {"this_property": ["r²SCAN+SOC single point with band energies, 6 runs (52 atoms, 16 k-points): from 35 s (bands at 6 k-points) to 2.1 min (bands at 29 k-points) on 16 vCPUs, summing to 7.7 min.", "Gaussian-process model of a hybrid's correction to the bands, 3 runs: 1 to 2 s each on 4 vCPUs (Intel Xeon), summing to 5 s.", "HSE06+SOC single point with band energies, 5 runs (52 atoms, 12 k-points, bands at 6 k-points, light settings): 7.2 to 11 min each on 8 vCPUs, summing to 49 min.", "r²SCAN+SOC single point with band energies, 5 runs (52 atoms, 16 k-points): from 2.0 min to 5.7 min (both of those: bands at 41 k-points) on 16 vCPUs (Intel Xeon), summing to 16 min.", "BoltzTraP2, band interpolation and Boltzmann transport, 3 runs (52 atoms, 25 bands): from 14 s (165 irreducible k-points) to 20 s (306 irreducible k-points) on 4 vCPUs (AMD EPYC), summing to 52 s.", "BoltzTraP2, band interpolation and search for valleys (52 atoms, 25 bands, 106 irreducible k-points): 2 s on 4 vCPUs (AMD EPYC).", "Together these used 13 vCPU-hours."]}}